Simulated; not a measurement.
{"formula": "K2Mg(CO3)2", "space_group": "R-3m", "property": "relaxed structure and ground state", "method": {"name": "vdW-DF2", "program": "VASP 6.6.1", "in_general": "The crystal is relaxed with density functional theory in VASP, a plane-wave PAW code, using vdW-DF2, a nonlocal van der Waals functional, with spin. DFT starts from a learned potential's guess (PET-MAD or PET-OMat) where that lies near the starting structure, and from the starting structure too where the guess goes far. A few collinear magnetic orders are tried wherever a moment survives, and the relaxation keeps the starting symmetry unless such an order lowers it. All this is at 0 K, for perfectly ordered crystals, without zero-point energy, spin–orbit coupling or a Hubbard U. VASP gives the energies, forces and stresses, and our own optimiser moves the atoms and the cell, with the stress corrected for the finite cutoff."}, "values": {"volume_Å3_per_atom": 12.62, "density_g_per_cm3": 2.66, "formation_energy_eV_per_atom": -2.089, "band_gap_eV": 4.04, "least_direct_gap_eV": 4.04, "magnetic_order": "none"}, "structure": {"cell": {"a": 5.231, "c": 17.566}, "sites": [["K", "6c", 0, 0, 0.2092], ["Mg", "3a", 0, 0, 0], ["C", "6c", 0, 0, 0.4038], ["O", "18h", 0.1442, 0.8558, 0.5947]], "relaxed_in": "vdW-DF2", "starting_structure": "a calculated one from the Materials Project", "before_relaxation": {"space_group": "R-3m", "cell": {"a": 5.16, "c": 17.102}, "sites": [["K", "6c", 0, 0, 0.2105], ["Mg", "3a", 0, 0, 0], ["C", "6c", 0, 0, 0.4041], ["O", "18h", 0.1446, 0.8554, 0.5947]]}}, "notes_on_the_results": {"notes": ["Relaxed K₂Mg(CO₃)₂: space group R-3m, 11 atoms in the primitive cell, 12.62 Å³ per atom, 2.66 g/cm³", "Neighbours: K has 9 O (6 at 2.78 and 3 at 2.96 Å), 4 C (3 at 3.16 and 1 at 3.42 Å) and 3 K at 3.37 Å [3 more C at 3.88 Å]. Mg has 6 O at 2.13 Å [MgO₆ octahedron]. C has 3 O at 1.31 Å and 4 K (3 at 3.16 and 1 at 3.42 Å). O has 1 C at 1.31 Å, 1 Mg at 2.13 Å and 3 K (2 at 2.78 and 1 at 2.96 Å). The shortest K–Mg distance is 3.67 Å.", "Formation energy: −2.089 eV per atom, from bcc K (space group Im-3m), hcp Mg (space group P6_3/mmc), graphite (space group P6_3/mmc) and O₂ molecules.", "Magnetism: no moments survive from a start with parallel spins.", "Band gap (vdW-DF2): 4.04 eV, direct, at Γ."]}, "run_times": {"this_calculation": ["VASP, vdW-DF2 single point, 2 runs (11 atoms): 22 s (36 k-points, spin-polarised, light settings) and 45 s (196 k-points) on 16 vCPUs (Intel Xeon).", "The learned potential PET-OMat, finite-difference Hessian to precondition DFT's relaxation (11 atoms): 13 s on 4 vCPUs (AMD EPYC).", "VASP, vdW-DF2 relaxation (11 atoms, 36 k-points, 4 steps): 63 s on 16 vCPUs (Intel Xeon).", "VASP, vdW-DF2 single point with band energies (11 atoms, 108 k-points, bands at 73 k-points): 73 s on 16 vCPUs (AMD EPYC).", "Together these used 55 vCPU-minutes."]}}